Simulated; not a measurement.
{"formula": "K3Zn2F7", "space_group": "I4/mmm", "property": "band gap", "method": {"name": "HSE06, without phonons or spin–orbit coupling, but for the values that name the coupling", "program": "dft"}, "notes": ["Coordinates of k are in the reciprocal axes of the conventional cell."], "values": {"band_gap_eV": 6.63, "gap_type": "indirect", "valence_top_at": "zone-boundary point k = (0.5, 0.5, 0.5)", "conduction_bottom_at": "Γ", "least_direct_gap_eV": 7.99, "least_direct_gap_at": "Γ", "band_gap_with_spin_orbit_eV": 6.62}, "structure": {"cell": {"a": 4.05, "c": 21.085}, "sites": [["K", "2a", 0, 0, 0], ["K", "4e", 0, 0, 0.1844], ["Zn", "4e", 0, 0, 0.4035], ["F", "2b", 0, 0, 0.5], ["F", "4e", 0, 0, 0.3083], ["F", "8g", 0, 0.5, 0.0949]], "relaxed_in": "r²SCAN", "starting_structure": "a measured one from the Crystallography Open Database"}, "ground_state": {"method": "r²SCAN", "program": "dft", "energy_above_hull_meV_per_atom": 0, "band_gap_eV": 4.93, "magnetic_order": "none"}, "notes_on_the_results": {"notes": ["The gap with spin–orbit coupling is HSE06's, less the 0.01 eV that the coupling takes from the gap in r²SCAN on this structure."], "on_the_method": {"known_error": "In our tests on 19 halides to which it gave over 6 eV, HSE06 was 2 eV narrower than the measured gap on average."}}, "run_times": {"this_property": ["HSE06 single point with band energies (12 atoms, 49 k-points, bands at 5 k-points): 14 s on 16 vCPUs (AMD EPYC).", "r²SCAN+SOC single point with band energies (12 atoms, 64 k-points, with a search for the band edges over many further k-points): 22 s on 16 vCPUs (Intel Xeon).", "Together these used 9.6 vCPU-minutes.", "Of these, the runs added for a study of the band edges with spin–orbit coupling (methods run: r²SCAN+SOC) used 5.9 vCPU-minutes.", "A calculation may also rest on runs that weren't added for it."]}}